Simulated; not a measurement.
{"kind": "a ferroelectric domain wall's energy and its barrier to moving", "material": "KNbO₃", "phase": "the tetragonal perovskite (P4mm), whose non-polar parent is cubic", "condition": "a bulk crystal strained across its polar axis, by −1% in both directions, with c relaxed, as in a film", "wall": "180° wall on (110)", "method": "Plane-wave PAW DFT at 0 K, with no applied field and no zero-point energy, in our DFT code, whose builds are named with the runs below. The main method is r²SCAN+rVV10, on whose forces the structures were relaxed. The periodic cell has 55 sites and two walls, and is 31 Å long. Its first two vectors are the single domain's, and its third was free, under that domain's own stress, so that the energies are enthalpies. The two domains were joined at a plane and relaxed, from 2 starts. The learned potential PET-MAD then relaxed 15 shaken or shifted copies of one wall, and found no other low form that passed our tests. The step is a climbing elastic band of 5 images, on which one wall moves by 2.78 Å to its next like place, everywhere at once. PET-MAD relaxed 2 starting paths, and DFT 1 of them, with steps that the potential proposed. All that was done again in r²SCAN and PBEsol, each from its own relaxed crystal. The values in LDA and HSE06 are single points on the main method's structures, which tend to agree better than separate relaxations would. In one test such points' barriers in the LDA and HSE06 changed by 15 mJ/m² with the cell's length, or about a fifth of a typical 180° wall's. Our DFT code's energies are on a 6×4×1 k-mesh through Γ, where the relaxations had it shifted, at a cutoff of 540 eV (510 in HSE06). Its search for lower electronic states was on for each of those points, which were closed shells, without spin. A real wall moves far more easily, by small nuclei and with the help of heat.", "numerical_checks": "In a few early wurtzites and PbTiO₃, VASP's wall energies and barriers on the same structures lay within 3% of these. In 19 walls a search three times as wide changed no energy by over 0.1%, and lowered no barrier by over 3.4 mJ/m² (7%). In short cells of 17 wurtzites and PbTiO₃ the RPA's wall energies lay 3 to 14% over r²SCAN's, and its barriers within 9%. In AgI, CuI and CuBr its energies were 25 to 290% higher, and its barriers up to 41%. In nine fluorites its energies lay within 3%, but for the Pbca wall's, which were about 10 mJ/m² (35 to 71%) lower, and its barriers were up to 54% higher. In longer cells GaN's values moved by under 1%, and the energy and barrier of PbTiO₃'s 90° wall by 1.5 and 11%.", "series": ["The 180° wall on (110), in bulk KNbO₃ that is strained across its polar axis, changing the biaxial strain"], "lab_check": "No measured barrier or binding energy was found, nor any directly measured wall energy, so those are unchecked. The check on walls' widths was missed. In the main method PbTiO₃'s 90° wall has a width 2ξ of 3.5 Å, against 10 to 15 Å imaged at room temperature (65 to 77% less), and its energy of 70 mJ/m² is 40% above an estimate from those images (both as quoted in arXiv:cond-mat/0109257). Its 180° wall on SrTiO₃'s lattice goes from −90% to +90% in 1.4 cells, against 2 to 3 (arXiv:2209.01912). BaTiO₃'s 90° wall couldn't be compared, since its unstrained tetragonal phase is unstable at 0 K. PbTiO₃'s c/a is 1.086 in the main method and 1.167 in plain r²SCAN, against 1.064 at room temperature (2 and 10% more; doi:10.1107/S2052520616005114). Fe paired with an oxygen vacancy pins walls more than Nb does, as the hardening of PZT suggests (PMC5458888).", "doubts": ["Some of these results are doubtful; see the notes after them."], "wall_energy_mJ_per_m2": {"r²SCAN+rVV10": 19.4, "r²SCAN": 22.3, "PBEsol": 19.3, "LDA": 20.0, "HSE06": 19.2}, "barrier_to_one_step_mJ_per_m2": {"r²SCAN+rVV10": 62.1, "r²SCAN": 95.5, "PBEsol": 58.2, "LDA": 57.8, "HSE06": 85.6}, "agreement": "The methods agree on the sign of the wall's energy, and span 14% of the largest value. The methods agree on the sign of the barrier, and span 39% of the largest value.", "frame": "The wall lies in the xy plane, with the domain A above it and B below, and a step moves it upwards, so that B grows. From the non-polar parent, A's cations are shifted against its anions towards +x, and B's towards −x, and at a 90° wall both towards +z as well. A row is a line of atoms along x.", "in_r²SCAN+rVV10": {"single_domain": {"lattice_Å": {"a": 3.931, "c": 4.116}, "tensile_stress_GPa": {"a": -4.0, "c": 0.0}, "change_of_polarisation_as_the_wall_passes_by_Berry_phases_µC_per_cm2": 90.5}, "expansion_across_the_wall_pm": 1, "offset_of_A's_Nb_lattice_from_B's_along_x_and_y_pm": [32, 0], "width_2ξ_of_a_tanh_profile_Å": 3.0, "largest_polar_shift_along_y_in_the_wall_Å": 0.0, "rows_across_the_wall": {"columns": "element, height above the wall (Å), shift along x (Å) from the middle of its 12 or 6 oxygens", "rows": ["K -7.0 -0.128", "Nb -7.0 -0.204", "K -4.2 -0.128", "Nb -4.2 -0.201", "K -1.4 -0.065", "Nb -1.4 -0.193", "K 1.4 0.065", "Nb 1.4 0.193", "K 4.2 0.128", "Nb 4.2 0.201", "K 6.9 0.128", "Nb 6.9 0.203"]}, "bonds_and_charges": {"about": "An ion's neighbours are the counter-ions within 1.27 times the mean of its three shortest bonds.", "in_a_domain": {"K": {"ions_by_number_of_neighbours": {"12": 1}, "shortest_mean_longest_bond_Å": [2.757, 2.826, 2.937], "least_and_most_Bader_charge": [0.84, 0.84]}, "Nb": {"ions_by_number_of_neighbours": {"6": 1}, "shortest_mean_longest_bond_Å": [1.846, 2.003, 2.271], "least_and_most_Bader_charge": [2.86, 2.86]}, "O": {"least_and_most_Bader_charge": [-1.25, -1.2]}}, "within_2.9_Å_of_the_wall": {"O": {"least_and_most_Bader_charge": [-1.25, -1.2]}, "K": {"ions_by_number_of_neighbours": {"12": 2}, "shortest_mean_longest_bond_Å": [2.781, 2.825, 2.905], "least_and_most_Bader_charge": [0.84, 0.84]}, "Nb": {"ions_by_number_of_neighbours": {"6": 2}, "shortest_mean_longest_bond_Å": [1.85, 2.003, 2.266], "least_and_most_Bader_charge": [2.86, 2.86]}}, "the_same_at_the_top_of_the_step": {"K": {"ions_by_number_of_neighbours": {"12": 3}, "shortest_mean_longest_bond_Å": [2.771, 2.826, 2.932], "least_and_most_Bader_charge": [0.84, 0.84]}, "Nb": {"ions_by_number_of_neighbours": {"6": 3}, "shortest_mean_longest_bond_Å": [1.847, 2.001, 2.269], "least_and_most_Bader_charge": [2.86, 2.89]}, "O": {"least_and_most_Bader_charge": [-1.26, -1.2]}}}, "step": {"wall's_area_in_the_cell_Å2": 22.9, "images'_energies_meV": [0, 1, 12, 55, 88, 28, 0], "share_of_the_step's_dipole_by_formal_charges": [0.0, 0.02, 0.13, 0.3, 0.5, 0.8, 1.0], "furthest_move": "Nb, by 0.33 Å"}}, "in_r²SCAN": {"lattice_Å": {"a": 3.936, "c": 4.162}, "tensile_stress_GPa": {"a": -3.7, "c": 0.0}, "change_of_polarisation_as_the_wall_passes_by_Berry_phases_µC_per_cm2": 99.1, "width_2ξ_Å": 3.0}, "in_PBEsol": {"lattice_Å": {"a": 3.93, "c": 4.115}, "tensile_stress_GPa": {"a": -3.7, "c": 0.0}, "change_of_polarisation_as_the_wall_passes_by_Berry_phases_µC_per_cm2": 91.0, "width_2ξ_Å": 3.0}, "band_edges": {"about": "On the k-mesh, with the potentials lined up in the middles of the domains.", "r²SCAN+rVV10": {"gap_of_a_single_domain_eV": 2.093, "gap_of_the_cell_with_walls_eV": 2.084, "shifts_of_its_valence_and_conduction_edges_eV": [0.0, -0.01]}, "HSE06": {"gap_of_a_single_domain_eV": 3.011, "gap_of_the_cell_with_walls_eV": 3.001, "shifts_of_its_valence_and_conduction_edges_eV": [0.0, -0.01]}}, "structure_in_r²SCAN+rVV10": {"about": "The atoms within 5.5 Å of the plane where the domains were joined, in Å.", "cell": [[4.116, 0.0, 0.0], [0.0, 5.559, 0.0], [0.0, 2.779, 30.587]], "atoms": ["K -0.099 2.675 -4.170", "Nb 1.887 -0.104 -4.170", "O 0.041 -0.104 -4.170", "O 2.082 4.066 -2.778", "O 2.082 1.284 -2.778", "K -0.058 -0.104 -1.390", "Nb 1.878 2.675 -1.391", "O 0.028 2.675 -1.392", "O 2.045 1.285 0.003", "O 2.045 4.065 0.003", "K 0.032 2.675 1.395", "Nb 2.211 5.454 1.396", "O -0.055 5.454 1.398", "O 2.008 4.064 2.784", "O 2.008 1.286 2.784", "K 0.072 5.454 4.175", "Nb 2.202 2.675 4.175", "O -0.067 2.675 4.175"]}, "notes_on_the_results": {"doubts": ["In r²SCAN+rVV10: The band didn't fully converge, and the largest force at its top is 0.01 eV/Å.", "In r²SCAN: The band didn't fully converge, and the largest force at its top is 0.02 eV/Å.", "In PBEsol: The band didn't fully converge, and the largest force at its top is 0.01 eV/Å."]}, "run_times": ["r²SCAN+rVV10 relaxation of the unit cell in our DFT code, with starts or steps proposed by the learned potential PET-MAD, and its Berry phases, 2 runs (5 atoms): 40 to 53 s each on 8 vCPUs (AMD EPYC).", "r²SCAN+rVV10 relaxations and elastic bands of a clean wall in our DFT code, with starts or steps proposed by the learned potential PET-MAD (55 atoms): 1,081 s on 8 vCPUs (AMD EPYC).", "r²SCAN+rVV10 single points in our DFT code, with a search for lower electronic states (55 atoms): 128 s on 16 vCPUs (AMD EPYC).", "LDA single points in our DFT code, with a search for lower electronic states (55 atoms): 45 s on 16 vCPUs (AMD EPYC).", "HSE06 single points in our DFT code, with a search for lower electronic states (55 atoms): 34 s on one H200.", "r²SCAN relaxation of the unit cell in our DFT code, with starts or steps proposed by the learned potential PET-MAD, and its Berry phases, 2 runs (5 atoms): 39 to 67 s each on 8 vCPUs (AMD EPYC).", "r²SCAN relaxations and elastic bands of a clean wall in our DFT code, with starts or steps proposed by the learned potential PET-MAD (55 atoms): 799 s on 16 vCPUs (AMD EPYC).", "r²SCAN single points in our DFT code, with a search for lower electronic states (55 atoms): 232 s on 16 vCPUs (Intel Xeon).", "PBEsol relaxation of the unit cell in our DFT code, with starts or steps proposed by the learned potential PET-MAD, and its Berry phases, 2 runs (5 atoms): 43 to 49 s each on 8 vCPUs (AMD EPYC).", "PBEsol relaxations and elastic bands of a clean wall in our DFT code, with starts or steps proposed by the learned potential PET-MAD (55 atoms): 1,215 s on 8 vCPUs (AMD EPYC).", "PBEsol single points in our DFT code, with a search for lower electronic states (55 atoms): 38 s on 16 vCPUs (AMD EPYC)."]}